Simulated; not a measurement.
{"formula": "BaVF7", "space_group": "P2_1/m", "property": "large polarons", "method": {"name": "r²SCAN, by Fröhlich's model and Feynman's solution of it, from the band masses, the Born charges and the vibrations at Γ", "program": "dft", "known_error": "In our tests on six simple semiconductors and halides, the electrons' coupling lay within 20% of the value that follows from measurements in five (listed by Devreese, arXiv:cond-mat/0004497) and was half of it in CuCl (whose measured phonon we took from memory), and holes, edges of d or f bands and compounds of Pb, Bi or Po weren't tested."}, "notes": ["Masses are in electron masses, at the polar phonons' energy from each band edge, and α is the Fröhlich coupling. The model leaves out short-range forces, which can trap a carrier whatever its α.", "Here k is in the reciprocal vectors of the cell that is given.", "The remaining notes are on the crystal's structure and ground state.", "The gap of a halide in r²SCAN is typically 25 to 35% too narrow, by our tests."], "caution": "Some of these results are doubtful; see the notes after them.", "structure": {"cell": {"a": 4.858, "b": 7.386, "c": 6.846, "beta": 94.19}, "sites": [["Ba", "2e", 0.0366, 0.25, 0.3138], ["V", "2e", 0.4503, 0.25, 0.7842], ["F", "2e", 0.1606, 0.25, 0.9338], ["F", "2e", 0.5684, 0.25, 0.5229], ["F", "2e", 0.6094, 0.25, 0.0417], ["F", "4f", 0.1988, 0.082, 0.6503], ["F", "4f", 0.342, 0.5512, 0.2097]], "relaxed_in": "r²SCAN", "starting_structure": "a guess, made by putting other elements into a known structure and scaling its cell"}, "values": {"electron_frohlich_coupling": null, "electron_polaron_binding_meV": null, "electron_polaron_mass_m_e": null, "hole_frohlich_coupling": 15.0, "hole_polaron_binding_meV": null, "hole_polaron_mass_m_e": null, "mean_longitudinal_polar_phonon_meV": 35}, "ground_state": {"method": "r²SCAN", "program": "dft", "energy_above_hull_meV_per_atom": 46, "magnetic_order": "none"}, "notes_on_the_results": {"notes": ["ε∞ is 2.77 and ε₀ is 11.3, and 1/ε∞ − 1/ε₀, as a mean over directions, is 0.271. The longitudinal polar modes that screen most lie between 11 and 88 meV. One mean stands for them only roughly.", "Electrons, at the zone-boundary point k = (0, 0, 0.5): the conductivity mass is 10, and α uses ⟨√m⟩² = 12. Summed over the polar modes, α is 20.27, and with a mean phonon of 35 meV the length √(ħ/2mω) is 3.0 Å. The polaron is bound by 1610 meV, and its mass is 73000. With the band's anisotropy, the coupling is taken to add to the polaron's mass as α = 24.98 would in a round band. By direction and band, the masses run from about 4.5 to 23 or more, so one mass stands for them only roughly. The polaron's binding and mass are unsure, since so strongly coupled a carrier may well trap itself and hop, which a large polaron's model doesn't describe. None of these numbers for the electrons counts as a value, since in r²SCAN another valley at a point near k = (0.49, 0.48, −0.49), or a flat stretch of the band, lies within 0.05 eV of their edge, and the model leaves that out.", "Holes, at Γ: the conductivity mass is 6.5, and α uses ⟨√m⟩² = 6.9. Summed over the polar modes, α is 14.99, and with a mean phonon of 35 meV the length √(ħ/2mω) is 4.0 Å. The polaron is bound by 937 meV, and its mass is 7500. The polaron's binding and mass count as no value, since so strongly coupled a carrier may well trap itself and hop, which a large polaron's model doesn't describe."]}, "run_times": {"this_property": ["r²SCAN DFPT Γ-point phonons, permittivity and Born charges with their ground state (18 atoms, 60 k-points, further k-points of its own for the field's response): 69 s on 16 vCPUs (Intel Xeon).", "r²SCAN single point with band energies, 2 runs (18 atoms, 45 k-points, bands at 105 k-points): 13 to 15 s each on 16 vCPUs (Intel Xeon).", "r²SCAN single point with band energies, 3 runs (18 atoms, 45 k-points): from 13 s (bands at 5 k-points) to 19 s (bands at 10 k-points) on 4 vCPUs (Intel Xeon), summing to 47 s.", "Together these used 29 vCPU-minutes."]}}